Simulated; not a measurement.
{"formula": "BaRh3Si2", "space_group": "P6/mmm", "property": "electric field gradients and quadrupole couplings", "method": {"name": "r²SCAN", "program": "dft", "known_error": "In our tests on 74 crystals, 83 quadrupole couplings of various elements lay typically 10% from the measured ones, and within 25% four times in five, though small ones can be far off."}, "notes": ["The gradients are for atoms at rest. Vzz is the tensor's principal value of largest size. A coupling is the size of eQVzz/h, for the isotope's tabulated quadrupole moment Q (Stone, IAEA, INDC(NDS)-0833, 2021)."], "caution": "Some of these results are doubtful; see the notes after them.", "values": {"sites": {"Ba": {"Vzz_1e21_V_per_m2": 23.2, "asymmetry": 0.0, "Vzz_axis": "along c (towards a neighbouring Ba)", "isotope": "137Ba", "quadrupole_coupling_size_MHz": 133, "highest_NQR_line_MHz": 66.3}, "Rh": {"Vzz_1e21_V_per_m2": 2.43, "asymmetry": 0.2}, "Si": {"Vzz_1e21_V_per_m2": -2.12, "asymmetry": 0.0}}}, "structure": {"cell": {"a": 5.852, "c": 3.511}, "sites": [["Ba", "1a", 0, 0, 0], ["Rh", "3g", 0.5, 0, 0.5], ["Si", "2c", "1/3", "2/3", 0]], "relaxed_in": "r²SCAN", "starting_structure": "a calculated one from the Alexandria database"}, "ground_state": {"method": "r²SCAN", "program": "dft", "energy_above_hull_meV_per_atom": 20, "magnetic_order": "none"}, "notes_on_the_results": {"notes": ["At Rh and Si, a coarser mesh of k-points may change the gradient by up to a quarter, or by 0.04 × 10²¹ V/m² where it is small.", "The remaining notes are on the crystal's structure and ground state.", "The crystal lies 20 meV per atom above another structure of this formula, one built by analogy with a form of LaRh₃Si₂, in space group Imma."]}, "run_times": {"this_property": ["r²SCAN single point with electric field gradients, 2 runs (6 atoms): 13 s (2,178 k-points) and 23 s (4,508 k-points) on 4 vCPUs (AMD EPYC)."]}}